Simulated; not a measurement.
{"formula": "HfCrP", "space_group": "Pnma", "property": "dilute substitutional solute", "of": {"solute": "La"}, "method": {"name": "r²SCAN supercell, relaxed in a fixed cell and corrected for its strain", "program": "dft", "known_error": "In pure non-magnetic metals, plain r²SCAN missed 22 measured heats of solution by 0.13 eV on average and up to 0.5, 32 changes of volume by 0.6 Å³ and up to 3.8, with transition metals' the worst, and 18 bindings with a vacancy by 0.07 eV and up to 0.2, and all three heats at saturation were 0.3 to 0.7 eV too high; no compound was checked; no magnet was checked in this functional."}, "notes": ["One atom of La took the place of one of Hf or Cr or P in an antiferromagnetic supercell of 48 atoms that repeats every 9.7 Å, and the atoms were relaxed in the fixed cell. Each of three unlike sites was calculated.", "The values leave out spin–orbit coupling.", "The remaining notes are on the crystal's structure and ground state.", "r²SCAN puts the magnetic metals Cr, Fe and Co too low in energy beside many of their compounds, so one that has been made can seem unstable, most of all where that element is among its competing phases.", "r²SCAN can give a metal moments that are too large, or that the real one lacks, and can choose the wrong order."], "values": {"replaces": "Hf", "heat_of_solution_from_its_element_eV": 0.27, "chemical_potential_of_the_replaced_atom_for_that_heat_from_its_element_eV": -1.66, "heat_of_solution_at_saturation_eV": 2.7, "change_of_volume_Å3_per_solute_atom": 16.2}, "structure": {"cell": {"a": 6.36, "b": 3.693, "c": 7.58}, "sites": [["Hf", "4c", 0.0289, 0.25, 0.173], ["Cr", "4c", 0.1379, 0.25, 0.5568], ["P", "4c", 0.2665, 0.25, 0.865]], "relaxed_in": "r²SCAN", "starting_structure": "a calculated one from the Materials Cloud three-dimensional crystals database, as copied in the data set Massive Atomic Diversity"}, "ground_state": {"method": "r²SCAN", "program": "dft", "energy_above_hull_meV_per_atom": 11, "magnetic_order": "antiferromagnetic"}, "notes_on_the_results": {"notes": ["Its heat of solution on Hf is 0.27 eV, counted from double hcp La (space group P6_3/mmc). That is for the growth of the host that favours the solute most, with a chemical potential, counted from the element at 0 K, of −1.66 eV for Hf, in equilibrium with elemental Cr, solid HfP from the Materials Project and solid Cr₂P from the Materials Project. The heat would be 4.51 eV on Cr and 6.01 eV on P, in the growth that favours each. So those differences needn't be site preferences. The La prefers the site of Hf to that of Cr by 4.24 eV where the host is grown poorest in Hf or Cr, and the site of Hf to that of Cr by 3.13 eV where it is poorest in P. At saturation the heat on Hf is 2.70 eV, with chemical potentials, counted from the elements at 0 K, of −1.33 eV for La and −0.55 eV for Hf, in equilibrium with solid HfP from the Materials Project and solid LaP from the Materials Project. The higher the heat at saturation, the less dissolves.", "With the La on Hf, relaxing moves the nearest atoms: 5 P by 0.12 Å outwards; 6 Cr by 0.05 Å outwards on average. The La ends 0.03 Å off the site, and as nearest neighbours has 5 P at 2.77 to 2.90 Å, 6 Cr at 2.98 to 3.10 Å and 2 Hf at 3.27 Å. By the cell's stress and the host's bulk modulus, each atom of La would swell the crystal by 16.2 Å³, or 109% of a mean atom's volume. For the fixed cell's strain, 0.12 eV has been taken off its energy there. For a large misfit, larger cells changed the heats by up to 0.2 eV in our three tests, and may change them by more. The La itself has next to no moment. The cell has a net moment of 0.21 μB.", "On Cr the La would change the volume by +19.5 Å³, and has 4 P at 2.69 to 2.73 Å, 2 Cr at 2.82 Å and 6 Hf at 2.96 to 3.20 Å. On P it would change the volume by +14.3 Å³, ends 0.50 Å off the site, and has 3 Cr at 2.32 Å and 1 Hf at 2.73 Å.", "No site between the atoms was calculated. Each cell was relaxed again after the La had been pushed 0.3 Å off its place, so that no symmetry could hold it. That gained no more than 0.02 eV. A lower form may still have been missed. Zero-point motion and the entropy of vibrations are left out."]}, "run_times": {"this_property": ["Choice of a supercell: 2 s on 16 vCPUs (AMD EPYC).", "r²SCAN single point, 6 runs (spin-polarised): from 37 s (12 atoms, 864 k-points) to 6.6 min (48 atoms, 6×6×6 k-mesh) on 16 vCPUs (AMD EPYC), summing to 20 min.", "r²SCAN relaxation in a fixed cell, 9 runs (48 atoms, 3×3×3 k-mesh, spin-polarised): from 72 s (4 steps) to 4.7 min (6 steps) on 16 vCPUs, summing to 23 min.", "Together these used 11 vCPU-hours.", "Its runs, timed or not, include those on the perfect crystal, but not any shared ones behind its elements' energies and its competing phases."]}}